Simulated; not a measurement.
{"formula": "Hf3TaN2", "space_group": "Cmcm", "property": "optical response and colour of a metal", "method": {"name": "r²SCAN", "program": "dft", "known_error": "In our tests on 21 metals, its reflectance near 633 nm missed the measured one by 4 percentage points in the median, but by 19 to 28 in copper, TiN and AuAl₂, and in an earlier test by 38 in VN."}, "notes": ["The spectrum is that of independent particles, without local fields or spin–orbit coupling. The free electrons' damping isn't calculated, but taken as 0.1 eV. The transitions between bands are smeared by 0.1 eV, and their lifetimes, which would smooth peaks and dips, are left out.", "A reflectance is a flat surface's at normal incidence, and the colour is that of its mirror reflection in daylight. They and ε are means over polarisations. The film is free-standing and has that mean ε, and the sunlight is AM1.5G. The sphere is far smaller than the wavelength, and a value for a range is a mean over photon energy. The dip is the lowest clear local minimum from 390 to 750 nm, and its place is only rough.", "The lowest plasmon is taken as the first energy at which ε₁ rises through zero with an ε₂ under 2, or under 5 if that zero is sharp. The strongest peak of energy loss can lie far higher. Over 8 eV ε₁ often grazes zero, so the plasmon can be many eV wide, and another zero could have counted. Its energy hasn't been tested against measurement."], "values": {"unscreened_plasma_energy_of_free_electrons_eV": 4.25, "least_unscreened_plasma_energy_over_polarisations_eV": 3.28, "polarisation_of_plasmon_and_onset": "along c", "lowest_plasmon_eV": 18.84, "interband_onset_eV": null, "reflectance_percent": {"450 nm": 46, "550 nm": 41, "633 nm": 44, "650 nm": 44}, "permittivity_at_633_nm": {"ε1": 3.4, "ε2": 14}, "dip_in_reflectance": {"wavelength_nm": 540, "reflectance_percent": 40}, "interband_ε2": {"0.5 eV": 35, "0.75 eV": 26, "1 eV": 24, "1.25 eV": 17, "1.5 eV": 15, "2 eV": 13, "3 eV": 15, "5 eV": 7.1}, "colour_CIELAB": {"L*": 71, "a*": 4, "b*": -5, "C*": 6}, "sunlight_absorbed_by_an_opaque_piece_percent": 48, "daylight_through_a_10_nm_film_percent": 33, "width_of_hyperbolic_range_eV": 0.0, "absorption_of_a_small_sphere_in_water_um2_per_um3": {"400 to 700 nm": 15, "700 to 1350 nm": 7.7}, "mean_interband_ε2_from_800_to_2500_nm": 22}, "structure": {"cell": {"a": 7.541, "b": 7.347, "c": 6.418}, "sites": [["Hf", "4c", 0, 0.2067, 0.25], ["Hf", "8e", 0.293, 0, 0], ["Ta", "4c", 0, 0.7975, 0.25], ["N", "4a", 0, 0, 0], ["N", "4c", 0, 0.5056, 0.25]], "relaxed_in": "r²SCAN", "starting_structure": "a calculated one from the Alexandria database"}, "ground_state": {"method": "r²SCAN", "program": "dft", "energy_above_hull_meV_per_atom": 102, "magnetic_order": "none"}, "notes_on_the_results": {"notes": ["The free electrons' plasma energy is 4.25 eV (3.3 along a, 3.3 along b and 5.7 along c). The plasmon is given for light polarised along c, where the crystal conducts best. That polarisation's ε₁ first rises through zero at 1.72 eV, but with an ε₂ of 11 that is too damped to count as a plasmon. The lowest zero that is sharp, or has little loss, is the plasmon at 18.84 eV.", "Up to 8 eV, the mean ε₂ of the transitions between bands has a local peak of 16 at 2.8 eV. For light polarised along c, the ε₂ of the transitions between bands is already over 1 at 0.3 eV, the lowest energy that is looked at, so no onset is given. A clear window, in which it stays under 1 just above the plasmon, is looked for only where the plasmon lies under 5 eV.", "At 633 nm, depending on the polarisation, it reflects 47% along a, 43% along b and 42% along c, a contrast of 5 points.", "The absorption of a small sphere of it in water has no strong, clear peak between 0.5 and 5 eV, but rises to 53 μm² per μm³ by 5 eV. The sphere's plasmon needs ε₁ near −3.5 and a small ε₂.", "From 3.63 eV to 5.18 eV, ε₁ is negative for one polarisation and positive for another, and that is the widest of several such stretches. But to count as hyperbolic it has to be larger in size than ε₂ in both, and no such range is 0.05 eV wide. Within that stretch it comes nearest at 4.60 eV, where ε is −1.8 + 8.3i along a, −0.18 + 7.5i along b and 5.5 + 6.5i along c."]}, "run_times": {"this_property": ["r²SCAN single point with independent-particle optics (12 atoms, 320 k-points, 80-point k-mesh for the optics, 199 bands, k·p interpolation between the k-points): 75 s on 4 vCPUs (Intel Xeon 6975P-C)."]}}